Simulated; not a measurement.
{"formula": "SrMg9Ga3", "space_group": "C2/m", "property": "surface energy and work function", "of": {"face": "(0 0 1)", "terminations": ["2 Mg, with 2 Mg at 0.94 Å and MgGa at 2.02 Å beneath it as cut", "SrGa2, with 2 Mg at 1.52 Å beneath it as cut"]}, "method": {"name": "r²SCAN on a slab", "program": "dft", "known_error": "In our r²SCAN tests, work functions were 0.2 eV too low on average and up to 0.7 (37 faces of 16 crystals), and five elements' mean surface energies within 21% of measurement; compounds' are untested."}, "notes": ["The surface stress is rough: in our test on one face of a metal, it went from 0.8 to 1.9 N/m with the mesh and the thickness.", "The cut breaks 19.7 Mg–Ga (2.86 to 3.02 Å), 17.2 Sr–Mg (3.53 to 3.81 Å), 4.9 Mg–Mg (3.03 Å) and 2.5 Sr–Ga (3.83 Å) bonds per nm², for the two new faces together.", "The slab's two sides differ, so its energy and stress are their means, and any pair of numbers is in the order of the terminations.", "The slab is bare and stoichiometric. A learned potential (PET-OMat) chose its cut and starting positions, from which r²SCAN relaxed it, with its middle held. A reconstruction may have been missed, and no other thickness was tried."], "values": {"mean_surface_energy_J_per_m2": 0.84, "work_function_eV": [3.59, 3.01], "mean_tensile_surface_stress_averaged_over_directions_N_per_m": 0.9, "outer_atoms_move_out_from_slab_middle_A": [{"Mg": -0.03}, {"Ga": -0.1, "Sr": 0.04}]}, "structure": {"cell": {"a": 5.737, "b": 14.16, "c": 7.615, "beta": 111.68}, "sites": [["Sr", "2a", 0, 0, 0], ["Mg", "2c", 0, 0, 0.5], ["Mg", "8j", 0.1018, 0.3887, 0.2141], ["Mg", "8j", 0.1721, 0.1786, 0.3472], ["Ga", "2d", 0, 0.5, 0.5], ["Ga", "4e", 0.25, 0.25, 0]], "relaxed_in": "r²SCAN", "starting_structure": "a calculated one from the Alexandria database", "slab": {"atoms": 26, "thickness_A": 14.2, "surface_cell": {"a": 5.74, "b": 7.64, "gamma": 112.1}}}, "ground_state": {"method": "r²SCAN", "program": "dft", "energy_above_hull_meV_per_atom": 42, "magnetic_order": "none"}, "notes_on_the_results": {"notes": ["Another cut of this face gives 0.81 J/m², as the mean of its two sides.", "Another cut of this face gives 0.8 J/m²."]}, "run_times": {"this_property": ["The learned potential PET-OMat, first guess at the structure, which DFT may not use (13 atoms): 13 s on 4 vCPUs (Intel Xeon).", "The learned potential PET-OMat, screening and relaxations of candidate slabs, 4 runs (at most 112 atoms): from 54 s (1 face) to 5.6 min (13 faces) on 16 vCPUs, summing to 8.8 min.", "r²SCAN relaxation in a fixed cell (26 atoms, 35 k-points, cell with vacuum, 4 steps): 77 s on 4 vCPUs (AMD EPYC 9R45).", "r²SCAN relaxation in a fixed cell, 6 runs (cell with vacuum): from 62 s (26 atoms, 49 k-points, 4 steps) to 4.9 min (78 atoms, 14 k-points, 6 steps) on 16 vCPUs (Intel Xeon), summing to 14 min.", "r²SCAN single point, 13 runs: from 25 s (13 atoms, 800 k-points) to 7.0 min (78 atoms, 30 k-points, cell with vacuum) on 16 vCPUs, summing to 25 min.", "Together these used 13 vCPU-hours.", "These runs were for 7 cuts of its faces together."]}}